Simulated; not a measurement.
{"formula": "K2ScGaBr6", "space_group": "R-3", "property": "relaxed structure and formation energy", "method": {"name": "r²SCAN+rVV10", "program": "dft"}, "notes": ["A learned potential took the relaxation's first steps, and DFT finished it. No distortion of lower symmetry was looked for, except any that an order of spins or orbitals brings, so the crystal may be unstable against one.", "The hull is built from a list of measured and predicted phases of these elements, in the same method. Most of those were relaxed by a learned potential and then loosely by DFT, which in a few left the potential's cell as it was.", "In our tests the cohesive energies of 22 transition metals missed by 0.4 eV per atom on average, and a compound carries its elements' errors in proportion.", "Our list of phases has no other structure of this formula, so none was compared.", "The gap of a halide in r²SCAN+rVV10 is typically 25 to 35% too narrow, by our tests."], "caution": "Some of these results are doubtful; see the notes after them.", "structure": {"cell": {"a": 7.924, "c": 18.01}, "sites": [["K", "6c", 0, 0, 0.2385], ["Sc", "3a", 0, 0, 0], ["Ga", "3b", 0, 0, 0.5], ["Br", "18f", 0.0343, 0.4266, 0.7506]], "relaxed_in": "r²SCAN+rVV10", "before_relaxation": {"source": "a calculated one from the Alexandria database", "space_group": "R3", "cell": {"a": 7.878, "c": 19.695}, "sites": [["K", "3a", 0, 0, 0], ["K", "3a", 0, 0, 0.4918], ["Sc", "3a", 0, 0, 0.7109], ["Ga", "3a", 0, 0, 0.2176], ["Br", "9b", 0.0249, 0.4244, 0.4525], ["Br", "9b", 0.0919, 0.7248, 0.2957]]}}, "values": {"formation_energy_eV_per_atom": -1.667, "energy_above_hull_meV_per_atom": 65, "cohesive_energy_eV_per_atom": 3.46, "band_gap_eV": 2.63, "gap_is_direct": true, "least_direct_gap_eV": 2.63, "density_g_per_cm3": 3.42, "volume_Å3_per_atom": 32.64, "magnetic_order": "none", "dimensions_of_bonding": 3, "is_polar": false, "nearest_neighbours_Å": {"Sc–Br": 2.65, "Ga–Br": 3.02, "K–Br": 3.26}, "neighbours": {"K": "6 Br (3 at 3.26 and 3 at 3.53 Å) [3 more Br at 4.15 Å]", "Sc": "6 Br at 2.65 Å [ScBr₆ octahedron]", "Ga": "6 Br at 3.02 Å [GaBr₆ octahedron, angles 82 to 98°]", "Br": "1 Sc at 2.65 Å, 1 Ga at 3.02 Å and 2 K at 3.26 and 3.53 Å"}, "lowest_mixture_of_other_formulas": [{"formula": "K3ScBr6", "space_group": "P2_1/c", "share_of_atoms": 0.5, "formation_energy_eV_per_atom": -2.0, "structure_is_by_analogy": true}, {"formula": "KGaBr3", "space_group": "P2_1/c", "share_of_atoms": 0.25, "formation_energy_eV_per_atom": -1.361, "structure_is_from": "OQMD"}, {"formula": "ScBr3", "space_group": "R-3", "share_of_atoms": 0.2, "formation_energy_eV_per_atom": -1.954, "structure_is_by_analogy": true}, {"formula": "Ga", "share_of_atoms": 0.05}], "energy_above_that_mixture_meV_per_atom": 65}, "notes_on_the_results": {"notes": ["The crystal's relaxation moved far from the starting structure.", "The crystal's relaxation began in space group R3 with 10 atoms in the primitive cell, and ended within 0.03 Å of the higher symmetry of space group R-3.", "Through its 6 Br, Sc shares corners with 6 Ga. Through its 6 Br, Ga shares corners with 6 Sc. That count leaves out K.", "The formation energy is relative to bcc K, hcp Sc (ferromagnetic in r²SCAN+rVV10, unlike the real metal; the moments lower that metal by about 40 meV per Sc atom), α-Ga and solid Br₂.", "No moments survive from a start with parallel spins.", "The band gap is direct, at the zone-boundary point k = (0.5, 0, 0.5). The valence bands are as high at the zone-boundary point k = (0, 0, 1.5), to within 0.01 eV. Here k is in the reciprocal axes of the conventional cell."], "on_the_method": {"known_error": "On compounds with a large volume per atom in our tests, it missed measured formation enthalpies by 0.06 eV per atom and volumes by 1.7% on average. Its competing phases and elements may have used any of our builds. Put on one zero, their energies agreed within 0.13 meV per atom in nine of ten, but about one magnetic run in fifty ended in another state."}}, "run_times": {"relaxation_and_ground_state": ["The learned potential PET-MAD, first guess at the structure, which DFT may not use (10 atoms): 9 s on 4 vCPUs (AMD EPYC).", "r²SCAN+rVV10 single point (10 atoms, 3×3×3 k-mesh, spin-polarised): 20 s on 4 vCPUs (Intel Xeon).", "r²SCAN+rVV10 relaxation, 2 runs (10 atoms, 3×3×3 k-mesh): 12 s (3 steps) and 44 s (11 steps) on 4 vCPUs (Intel Xeon).", "r²SCAN+rVV10 relaxation (10 atoms, 5×5×5 k-mesh, 2 steps): 11 s on 16 vCPUs (Intel Xeon).", "r²SCAN+rVV10 single point with band energies (10 atoms, 3×3×3 k-mesh, bands at 48 k-points): 10 s on 16 vCPUs (Intel Xeon).", "r²SCAN+rVV10 single point with band energies (10 atoms, 3×3×3 k-mesh, bands at 41 k-points): 20 s on 4 vCPUs (Intel Xeon).", "Together these used 13 vCPU-minutes."]}}